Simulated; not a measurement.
{"material": "amorphous SiO₂/largely crystalline HfO₂ with an oxide layer of Ho, at 3.6×10¹⁴ cations/cm²", "family": "thinner and thicker dipole layers between amorphous silica and largely crystalline hafnia", "design": {"dopant": "Ho", "codopant": null, "share": 50, "cations": 4}, "added_cations_1e14_per_cm2": {"Ho": 3.63}, "method": "Learned potentials made this structure. NEP89 quenched the two films, and PET-MAD relaxed them, and then, with every mass set to 25 u, melted the middle of the stack at 5000 K, held it at 3200 K for 4.5 ps, cooled it to 1400 K in 9 ps and then to 100 K, and relaxed it. r²SCAN in our DFT code at 500 eV (PAW, Γ point, dipole correction) then relaxed it for up to 12 steps, towards 0.12 eV/Å. Atoms tagged 0 stayed where the potentials put them, and those tagged 2 moved as one body. The undoped stacks' and crystalline oxides' values were calculated beforehand in our DFT code, with the same PAW files. A threshold shift is the vacuum step of a blank, which is the same stack with a layer of HfO₂, less this stack's. The learned potential is poor for open 4f shells, so it melted Y in place of Ho, and only the DFT relaxation tells the two apart. There Ho is trivalent, with its 4f electrons held in the core, so their levels are left out of the gap. The blank's layer has as many cations as this one. What HSE06 adds to the blank is taken from a blank with eight. No cell was tested for whether bonds still join the silica to the hafnia.", "check_against_measurements": "At this dose the method failed its check. With La, Al and Y, mean shifts from the blank were 0.165 V off, where predicting no shift gives 0.166, though the three came out in the measured order. From the stack with no layer, which wasn't the check's zero, they were 0.05 V off. The measured values were interpolated or scaled from other doses, and the other elements and quantities are unchecked at this one. No measured shift was compared for Ho.", "limits": "There is no silicon channel, gate metal or fixed charge, and the layer was put at the interface by hand. The potentials have no explicit long-range electrostatics. PET-MAD's energies favour large dipoles more than r²SCAN's do, so it probably exaggerates differences between layers. The slab's free faces can set its gap. The melt's height is fixed by an assumed volume for each oxide, which the added thickness mostly repeats.", "note": "This is one small glass. Its step scatters from glass to glass by 0.6 to 1.2 V, depending on the layer, so only the mean of many is a prediction. A state's shares are as our DFT code divides it among the atoms, and another division would give other shares.", "caution": "Some of these results are doubtful; see the notes after them.", "zero_of_the_shifts": "The blank only adds HfO₂ to HfO₂, which should shift nothing, yet its vacuum step lies 0.21 ± 0.05 V from that of the stack with no layer, for an unknown cause. So the zero of these shifts is unsure by about that much, and those from the blank were mostly more negative than the measured ones. This layer's mean shift is negative from the blank and positive from the stack with no layer, so the calculation doesn't show which way it moves a threshold.", "threshold_shift_of_all_cells_V": {"mean": -0.063, "standard_error": 0.062, "cells": 128, "mean_from_the_stack_with_no_layer": 0.15}, "r2SCAN": {"vacuum_step_hafnia_less_silica_eV": -1.229, "slab_gap_eV": 4.335, "highest_filled_state_shares": {"Si": 0.0, "O": 0.95, "Hf": 0.04, "Ho": 0.0}, "lowest_empty_state_shares": {"Si": 0.01, "O": 0.41, "Hf": 0.55, "Ho": 0.02}, "threshold_shift_V": -0.349, "largest_force_left_eV_per_angstrom": 0.027, "dopants": {"Ho": {"effective_coordination_number": 5.15, "oxygen_bond_angstrom": 2.225, "share_of_its_oxygens_on_Si": 0.26, "share_of_its_oxygens_on_Hf": 0.84}}, "Si_O_Si_bridges": 43, "oxygens_on_one_Si": 10, "O_O_bonds": 0}, "structure_from_the_learned_potentials": {"cell_angstrom": [10.5, 10.5, 28.0], "elements": "Si O O O O Si O Si O O O O O O O O Si O O O O Si Si O Si Si Si Si O O O O O O O O O Si O O O Si Si O O O Si O Si Si Si Si O O Si O O O O O O O Si Si O O Si Si O Si O O O O O O O Hf O O O O O O Hf Hf Hf Hf Hf Hf Hf O O Hf Hf Hf Hf Hf Hf Hf Hf Hf Hf O O O O O Hf O O O Hf O O Hf O O O O O O O O O O O O O Hf O O Hf O O O O O Hf O O O O O O Ho O Ho O O Ho O Ho O", "tags": "0000011001100101111111111000100010000001101111100111010010010100111111102211121211121211122221211111122122122111212211122212221222112222111221121111111111", "positions_angstrom": [[9.438, 1.567, 7.373], [3.667, 6.087, 7.532], [10.252, 8.343, 5.752], [7.912, 2.169, 7.526], [0.241, 3.894, 8.654], [3.245, 10.402, 13.62], [6.485, 9.437, 13.831], [0.986, 3.529, 7.281], [6.335, 0.138, 7.287], [6.728, 5.13, 11.349], [6.259, 10.281, 11.308], [3.45, 8.221, 9.056], [4.907, 9.695, 5.396], [0.045, 5.121, 14.296], [9.073, 8.654, 8.252], [0.416, 2.603, 13.546], [10.19, 6.821, 11.829], [4.459, 0.821, 16.848], [0.048, 5.389, 11.048], [2.222, 0.704, 18.537], [4.05, 9.363, 12.615], [6.377, 6.639, 10.774], [7.295, 3.577, 15.35], [1.012, 7.041, 12.722], [9.903, 4.839, 9.658], [6.342, 1.71, 7.643], [2.511, 9.424, 8.466], [1.383, 8.343, 5.956], [10.356, 0.017, 13.684], [2.467, 2.821, 7.403], [5.47, 8.047, 7.336], [5.261, 2.635, 6.826], [8.721, 3.951, 12.718], [9.355, 0.16, 6.592], [1.267, 4.969, 6.607], [10.402, 2.577, 6.517], [9.43, 6.233, 8.993], [3.481, 10.419, 5.807], [10.253, 1.352, 8.767], [1.385, 10.098, 9.565], [5.263, 6.482, 9.596], [2.72, 5.62, 6.286], [9.831, 3.747, 13.865], [8.626, 3.922, 10.047], [6.247, 1.547, 9.289], [5.93, 7.612, 12.047], [1.296, 6.213, 14.103], [7.583, 8.795, 6.007], [6.082, 9.27, 6.472], [7.156, 0.934, 10.533], [5.664, 9.23, 12.403], [9.007, 7.675, 9.502], [2.229, 6.995, 5.522], [0.196, 1.199, 11.33], [9.071, 9.065, 6.663], [2.196, 9.582, 5.237], [0.382, 3.368, 17.121], [1.453, 8.596, 7.562], [3.56, 4.339, 5.619], [7.514, 7.532, 10.068], [3.37, 10.364, 7.448], [8.638, 0.206, 10.242], [4.518, 7.212, 8.345], [3.714, 2.834, 6.306], [7.22, 2.292, 11.488], [8.828, 6.835, 12.668], [0.67, 1.139, 12.858], [7.772, 3.829, 11.41], [1.296, 7.448, 15.16], [10.386, 0.374, 9.997], [2.661, 5.385, 14.158], [3.457, 1.497, 5.376], [0.366, 9.84, 20.736], [3.87, 2.066, 20.944], [2.305, 9.84, 14.812], [4.108, 3.521, 16.935], [4.459, 0.739, 14.249], [7.369, 0.594, 22.325], [9.209, 0.727, 18.803], [7.365, 9.84, 20.738], [2.132, 5.882, 18.918], [5.646, 3.519, 19.128], [2.228, 3.387, 18.996], [5.617, 7.001, 22.756], [7.388, 5.037, 18.694], [3.868, 0.592, 22.324], [9.271, 2.137, 17.354], [5.7, 2.286, 17.566], [0.376, 9.349, 15.209], [2.117, 8.431, 21.221], [9.118, 3.184, 21.24], [9.116, 4.558, 22.71], [2.119, 1.744, 22.76], [5.961, 0.227, 15.4], [5.618, 8.431, 21.22], [0.492, 10.157, 18.655], [0.404, 4.763, 18.634], [5.528, 7.484, 17.246], [7.328, 10.106, 18.607], [3.833, 4.815, 18.648], [3.965, 10.057, 18.62], [7.367, 5.85, 22.335], [3.867, 5.851, 22.335], [7.402, 1.096, 17.026], [9.117, 7.0, 22.756], [5.616, 9.805, 22.688], [6.624, 9.261, 16.769], [2.115, 4.558, 22.709], [5.619, 3.182, 21.241], [5.694, 8.726, 19.084], [7.463, 6.527, 17.06], [2.121, 8.773, 19.144], [0.367, 5.85, 22.334], [3.901, 8.721, 17.173], [3.866, 4.59, 20.755], [0.368, 0.594, 22.324], [8.933, 8.692, 18.948], [5.687, 0.816, 19.006], [0.255, 6.104, 17.135], [0.366, 4.592, 20.754], [5.617, 4.559, 22.709], [7.368, 4.592, 20.754], [0.393, 8.795, 17.218], [0.368, 2.069, 20.945], [9.12, 9.803, 22.689], [2.116, 7.0, 22.754], [3.896, 6.074, 16.98], [3.868, 7.314, 20.939], [0.366, 7.314, 20.937], [9.118, 8.429, 21.221], [7.312, 3.732, 17.024], [8.876, 3.15, 15.132], [2.119, 3.183, 21.241], [9.118, 1.743, 22.762], [7.367, 7.313, 20.938], [7.37, 2.068, 20.946], [9.069, 3.398, 19.005], [6.777, 4.874, 14.601], [9.264, 7.376, 17.398], [5.62, 1.743, 22.763], [2.119, 9.805, 22.689], [9.126, 5.958, 18.987], [6.25, 2.34, 15.225], [3.863, 9.839, 20.736], [0.218, 0.765, 16.658], [4.516, 5.194, 15.094], [9.105, 8.22, 15.454], [2.137, 7.378, 17.327], [5.614, 6.016, 18.786], [10.056, 8.033, 10.694], [7.487, 7.238, 14.308], [5.476, 7.112, 15.234], [2.211, 2.178, 17.016], [2.268, 0.887, 12.775]]}, "structure_after_r2SCAN": {"cell_angstrom": [10.5, 10.5, 28.0], "elements": "Si O O O O Si O Si O O O O O O O O Si O O O O Si Si O Si Si Si Si O O O O O O O O O Si O O O Si Si O O O Si O Si Si Si Si O O Si O O O O O O O Si Si O O Si Si O Si O O O O O O O Hf O O O O O O Hf Hf Hf Hf Hf Hf Hf O O Hf Hf Hf Hf Hf Hf Hf Hf Hf Hf O O O O O Hf O O O Hf O O Hf O O O O O O O O O O O O O Hf O O Hf O O O O O Hf O O O O O O Ho O Ho O O Ho O Ho O", "tags": "0000011001100101111111111000100010000001101111100111010010010100111111102211121211121211122221211111122122122111212211122212221222112222111221121111111111", "positions_angstrom": [[9.438, 1.567, 7.373], [3.667, 6.087, 7.532], [10.252, 8.343, 5.752], [7.912, 2.169, 7.526], [0.241, 3.894, 8.654], [3.517, 10.496, 13.628], [6.755, 9.434, 13.791], [0.986, 3.529, 7.281], [6.335, 0.138, 7.287], [6.826, 5.144, 11.369], [6.364, 10.282, 11.3], [3.45, 8.221, 9.056], [4.907, 9.695, 5.396], [0.343, 5.208, 14.188], [9.073, 8.654, 8.252], [0.707, 2.708, 13.441], [10.38, 6.859, 11.783], [4.842, 0.88, 16.808], [0.182, 5.42, 11.0], [2.628, 0.778, 18.481], [4.244, 9.369, 12.684], [6.436, 6.64, 10.772], [7.644, 3.646, 15.307], [1.251, 7.095, 12.606], [9.952, 4.863, 9.658], [6.342, 1.71, 7.643], [2.511, 9.424, 8.466], [1.383, 8.343, 5.956], [10.633, 0.121, 13.683], [2.467, 2.821, 7.403], [5.47, 8.047, 7.336], [5.261, 2.635, 6.826], [8.918, 3.965, 12.691], [9.355, 0.16, 6.592], [1.267, 4.969, 6.607], [10.402, 2.577, 6.517], [9.43, 6.233, 8.993], [3.481, 10.419, 5.807], [10.253, 1.352, 8.767], [1.413, 10.106, 9.555], [5.313, 6.501, 9.589], [2.72, 5.62, 6.286], [10.112, 3.834, 13.775], [8.698, 3.932, 10.065], [6.308, 1.544, 9.304], [6.028, 7.605, 12.05], [1.594, 6.317, 14.006], [7.583, 8.795, 6.007], [6.082, 9.27, 6.472], [7.239, 0.959, 10.554], [5.845, 9.218, 12.417], [9.056, 7.685, 9.507], [2.229, 6.995, 5.522], [0.382, 1.239, 11.311], [9.071, 9.065, 6.663], [2.196, 9.582, 5.237], [0.797, 3.419, 17.077], [1.453, 8.596, 7.562], [3.56, 4.339, 5.619], [7.576, 7.551, 10.094], [3.37, 10.364, 7.448], [8.738, 0.233, 10.319], [4.518, 7.212, 8.345], [3.714, 2.834, 6.306], [7.306, 2.316, 11.517], [9.053, 6.871, 12.671], [0.934, 1.217, 12.813], [7.878, 3.846, 11.441], [1.609, 7.556, 15.061], [10.455, 0.41, 10.015], [2.978, 5.518, 14.096], [3.457, 1.497, 5.376], [0.791, 9.92, 20.675], [4.295, 2.146, 20.883], [2.61, 9.991, 14.865], [4.496, 3.582, 16.874], [4.78, 0.808, 14.2], [7.794, 0.674, 22.264], [9.624, 0.806, 18.768], [7.789, 9.92, 20.677], [2.536, 5.967, 18.837], [6.059, 3.592, 19.073], [2.643, 3.458, 18.936], [6.041, 7.081, 22.695], [7.788, 5.116, 18.637], [4.293, 0.673, 22.263], [9.668, 2.204, 17.315], [6.096, 2.347, 17.524], [0.691, 9.465, 15.2], [2.542, 8.512, 21.16], [9.542, 3.265, 21.179], [9.54, 4.639, 22.649], [2.543, 1.824, 22.699], [6.298, 0.294, 15.337], [6.042, 8.511, 21.159], [0.902, 10.225, 18.6], [0.814, 4.837, 18.566], [5.914, 7.544, 17.203], [7.733, 10.179, 18.546], [4.232, 4.886, 18.586], [4.359, 10.115, 18.559], [7.791, 5.931, 22.274], [4.291, 5.931, 22.274], [7.811, 1.173, 16.993], [9.541, 7.08, 22.695], [6.04, 9.885, 22.626], [7.003, 9.336, 16.696], [2.54, 4.639, 22.648], [6.043, 3.263, 21.18], [6.108, 8.795, 19.022], [7.855, 6.598, 17.007], [2.54, 8.839, 19.068], [0.791, 5.93, 22.273], [4.292, 8.779, 17.112], [4.29, 4.671, 20.694], [0.793, 0.674, 22.263], [9.344, 8.768, 18.898], [6.094, 0.882, 18.954], [0.657, 6.165, 17.062], [0.791, 4.672, 20.693], [6.042, 4.639, 22.648], [7.792, 4.673, 20.693], [0.788, 8.844, 17.182], [0.792, 2.149, 20.884], [9.545, 9.884, 22.628], [2.541, 7.08, 22.693], [4.279, 6.137, 16.923], [4.292, 7.394, 20.878], [0.791, 7.394, 20.876], [9.542, 8.51, 21.16], [7.674, 3.799, 16.975], [9.234, 3.25, 15.095], [2.544, 3.263, 21.18], [9.543, 1.823, 22.701], [7.792, 7.394, 20.877], [7.794, 2.149, 20.885], [9.47, 3.481, 18.942], [7.094, 4.945, 14.591], [9.669, 7.439, 17.357], [6.045, 1.823, 22.702], [2.543, 9.886, 22.628], [9.538, 6.031, 18.934], [6.644, 2.374, 15.165], [4.287, 9.919, 20.675], [0.606, 0.823, 16.625], [4.837, 5.288, 15.035], [9.451, 8.305, 15.438], [2.528, 7.447, 17.23], [6.006, 6.087, 18.739], [10.163, 8.05, 10.642], [7.818, 7.326, 14.348], [5.812, 7.171, 15.198], [2.62, 2.245, 16.985], [2.531, 0.947, 12.748]]}, "notes_on_the_results": {"known_limit": "Where our DFT code holds a lanthanide's 4f shell in the core, it uses pslibrary's PAW files with an added f projector. That projector was set by agreement with VASP, so a repeat in VASP isn't wholly independent. "}, "run_times": ["melt and quench of 2 cells with the learned potential PET-MAD, 64 runs (154 atoms): 1,901 to 5,498 s each on 4 vCPUs (AMD EPYC, Intel Xeon).", "r²SCAN relaxation in our DFT code, 128 runs (154 atoms): 103 to 530 s each on 16 vCPUs (AMD EPYC, Intel Xeon).", "HSE06 single point in our DFT code, 4 runs (154 atoms): 610 to 1,066 s each on 16 vCPUs (AMD EPYC, Intel Xeon)."]}